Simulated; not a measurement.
{"formula": "AgAu5Zn6", "space_group": "Immm", "property": "relaxed structure and formation energy", "method": {"name": "r²SCAN", "program": "dft", "known_error": "On alloys and other crystals with few anions or none in our tests, it missed measured formation enthalpies by 0.05 eV per atom and volumes by 1.5% on average. Its competing phases and elements may have used any of our builds. Put on one zero, their energies agreed within 0.13 meV per atom in nine of ten, but about one magnetic run in fifty ended in another state."}, "notes": ["A learned potential took the relaxation's first steps, and DFT finished it. No distortion of lower symmetry was looked for, except any that an order of spins or orbitals brings, so the crystal may be unstable against one.", "The values with spin–orbit coupling rest on a further run, with no atom moved. All the others leave it out.", "The hull is built from a list of measured and predicted phases of these elements, in the same method. Most of those were relaxed by a learned potential and then loosely by DFT, which in a few left the potential's cell as it was.", "In our tests the cohesive energies of 22 transition metals missed by 0.4 eV per atom on average, and a compound carries its elements' errors in proportion.", "The states at the Fermi level are averaged over about 0.1 eV.", "A label such as Au1 counts that element's sites, in the structure's order.", "The formation energy is relative to fcc Ag, fcc Au and hcp Zn.", "Our list of phases has no other structure of this formula, so none was compared."], "structure": {"cell": {"a": 4.402, "b": 6.453, "c": 13.192}, "sites": [["Ag", "2a", 0, 0, 0], ["Au", "2d", 0.5, 0, 0.5], ["Au", "4i", 0, 0, 0.3291], ["Au", "4j", 0.5, 0, 0.1582], ["Zn", "4h", 0, 0.24, 0.5], ["Zn", "8l", 0, 0.2549, 0.1684]], "relaxed_in": "r²SCAN", "before_relaxation": {"source": "a calculated one from the Alexandria database", "space_group": "Immm", "cell": {"a": 4.578, "b": 6.225, "c": 13.65}, "sites": [["Ag", "2a", 0, 0, 0], ["Au", "2d", 0.5, 0, 0.5], ["Au", "4i", 0, 0, 0.3307], ["Au", "4j", 0.5, 0, 0.159], ["Zn", "4h", 0, 0.241, 0.5], ["Zn", "8l", 0, 0.2541, 0.1687]]}}, "values": {"formation_energy_eV_per_atom": -0.2, "energy_above_hull_meV_per_atom": 7, "cohesive_energy_eV_per_atom": 2.6, "band_gap_eV": 0.0, "states_at_fermi_level_per_eV_per_atom": 0.21, "unenhanced_sommerfeld_coefficient_mJ_per_K2_per_mol_of_atoms": 0.51, "density_g_per_cm3": 13.16, "volume_Å3_per_atom": 15.61, "magnetic_order": "none", "formation_energy_with_spin_orbit_eV_per_atom": -0.207, "band_gap_with_spin_orbit_eV": 0.0, "states_at_fermi_level_with_spin_orbit_per_eV_per_atom": 0.22, "dimensions_of_bonding": 3, "is_polar": false, "nearest_neighbours_Å": {"Au–Zn": 2.68, "Ag–Zn": 2.76}, "neighbours": {"Ag": "8 Zn (4 at 2.76 and 4 at 2.77 Å) and 6 Au (4 at 3.03 and 2 at 3.23 Å)", "Au1": "8 Zn (4 at 2.69 and 4 at 2.73 Å), 4 Au at 3.15 Å and 2 Ag at 3.23 Å", "Au2": "8 Zn (2 at 2.68, 4 at 2.71 and 2 at 2.74 Å) and 6 Au (4 at 3.15 and 2 at 3.23 Å)", "Au3": "8 Zn (2 at 2.68, 4 at 2.75 and 2 at 2.78 Å), 2 Ag at 3.03 Å and 4 Au (2 at 3.15 and 2 at 3.23 Å)", "Zn1": "6 Au (2 at 2.68, 2 at 2.69 and 2 at 2.74 Å), 2 Ag at 2.77 Å and 5 Zn (1 at 3.10 and 4 at 3.13 Å)", "Zn2": "7 Au at 2.68 to 2.78 Å, 1 Ag at 2.76 Å and 5 Zn (2 at 3.08, 2 at 3.13 and 1 at 3.16 Å)"}, "lowest_mixture_of_other_formulas": [{"formula": "AuZn", "space_group": "P2_13", "share_of_atoms": 0.583, "formation_energy_eV_per_atom": -0.232, "structure_is_by_analogy": true}, {"formula": "AgAuZn", "space_group": "P6_3/mmc", "share_of_atoms": 0.25, "formation_energy_eV_per_atom": -0.169, "structure_is_by_analogy": true}, {"formula": "AuZn3", "space_group": "Pm-3n", "share_of_atoms": 0.167, "formation_energy_eV_per_atom": -0.18, "structure_is_from": "the Materials Project"}], "energy_above_that_mixture_meV_per_atom": 7}, "notes_on_the_results": {"notes": ["The AuZn in the mixture lies 10 meV per atom below a measured form, which is in space group Pm-3m (COD 1510322).", "No lower state came from starting with parallel spins."]}, "run_times": {"relaxation_and_ground_state": ["The learned potential PET-MAD, first guess at the structure, which DFT may not use (12 atoms): 13 s on 4 vCPUs (AMD EPYC).", "r²SCAN single point, 5 runs (12 atoms): from 12 s (200 k-points, light settings) to 31 s (480 k-points) on 4 vCPUs (AMD EPYC), summing to 1.7 min.", "r²SCAN relaxation, 2 runs (12 atoms): 14 s (192 k-points, 8 steps) and 26 s (480 k-points, 7 steps) on 16 vCPUs (AMD EPYC).", "r²SCAN single point with band energies (12 atoms, 243 k-points, bands at 194 k-points): 16 s on 16 vCPUs (AMD EPYC).", "r²SCAN single point with density of states (12 atoms, 135 k-points, 1,080-point k-mesh for the density of states): 12 s on 16 vCPUs (AMD EPYC).", "r²SCAN+SOC single point with density of states (12 atoms, 135 k-points, 1,080-point k-mesh for the density of states): 40 s on 16 vCPUs (AMD EPYC).", "Together these used 36 vCPU-minutes."]}}